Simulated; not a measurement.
{"formula": "SrMg2MnN4", "space_group": "Pmn2_1", "property": "surface energy and work function", "of": {"face": "(1 0 0)", "terminations": ["N, with Mg at 0.38 Å beneath it as cut", "SrMnN2, with N at 1.39 Å beneath it as cut"]}, "method": {"name": "r²SCAN on a slab", "program": "dft", "known_error": "In our r²SCAN tests on four faces of Fe and Ni, work functions were 0.25 to 1.0 eV too low, and Fe's mean surface energy matched measurement; other magnets' are untested."}, "notes": ["The slab was started in the crystal's magnetic order, and no other was tried at the face.", "The surface stress is rough: in our test on one face of a metal, it went from 0.8 to 1.9 N/m with the mesh and the thickness.", "The moments are sizes, for each element's outermost atoms, however deep those lie. Each is within a sphere whose radius is about 0.4 of its atom's shortest bond, so a change in that bond at the face changes the value by that alone.", "The cut breaks 6.7 Mg–N (2.12 to 2.13 Å), 3.4 Mn–N (1.72 Å) and 3.4 Sr–N (2.49 Å) bonds per nm², for the two new faces together.", "The slab's two sides differ, so its energy and stress are their means, and any pair of numbers is in the order of the terminations.", "The slab is bare and stoichiometric. A learned potential (PET-OMat) chose its cut and starting positions, from which r²SCAN relaxed it, with its middle held. A reconstruction may have been missed, and no other thickness was tried.", "The remaining notes are on the crystal's structure and ground state.", "r²SCAN can give a metal moments that are too large, or that the real one lacks, and can choose the wrong order."], "caution": "The crystal's structure or ground state is in some doubt; see the notes after the results.", "values": {"mean_surface_energy_J_per_m2": 1.4, "work_function_eV": [3.77, 2.95], "mean_tensile_surface_stress_averaged_over_directions_N_per_m": 0.6, "outer_atoms_move_out_from_slab_middle_A": [{"N": -0.08}, {"Sr": 0.2, "Mn": -0.39, "N": -0.09}], "moment_within_spheres_of_topmost_atoms_μB": [{"Mn": 0.89}, {"Mn": 0.02}], "their_moment_within_spheres_in_the_crystal_μB": [{"Mn": 0.88}, {"Mn": 0.88}]}, "structure": {"cell": {"a": 7.287, "b": 5.54, "c": 5.372}, "sites": [["Sr", "2a", 0, 0.1647, 0], ["Mg", "4b", 0.2437, 0.3283, 0.4863], ["Mn", "2a", 0, 0.8014, 0.4755], ["N", "2a", 0, 0.1184, 0.5119], ["N", "2a", 0, 0.7398, 0.1586], ["N", "4b", 0.191, 0.6754, 0.6105]], "relaxed_in": "r²SCAN", "starting_structure": "a calculated one from the Alexandria database", "slab": {"atoms": 32, "thickness_A": 14.6, "surface_cell": {"a": 5.37, "b": 5.54, "gamma": 90.0}}}, "ground_state": {"method": "r²SCAN", "program": "dft", "energy_above_hull_meV_per_atom": 137, "magnetic_order": "ferromagnetic", "kind_of_order_is_decided_in_this_method": false}, "notes_on_the_results": {"notes": ["Another cut of this face gives 1.43 J/m², as the mean of its two sides.", "The remaining notes are on the crystal's structure and ground state.", "The magnetic order is undecided, since the lowest states are too close to rank with confidence.", "The gap depends on the order: in r²SCAN and on the same k-points, another state, with opposed spins and no net moment, has a gap of 0.22 eV.", "The ground state's bands, in r²SCAN, touch or overlap only slightly, and that functional can close a real gap."]}, "run_times": {"this_property": ["The learned potential PET-OMat, first guess at the structure, which DFT may not use (16 atoms): 11 s on 4 vCPUs (AMD EPYC).", "The learned potential PET-OMat, screening and relaxations of candidate slabs, 3 runs (at most 96 atoms): from 1.7 min (1 face) to 8.8 min (12 faces) on 16 vCPUs (AMD EPYC), summing to 15 min.", "r²SCAN relaxation in a fixed cell, 4 runs (spin-polarised, cell with vacuum): from 1.8 min (32 atoms, 49 k-points, 6 steps) to 4.6 min (64 atoms, 28 k-points, 7 steps) on 16 vCPUs (AMD EPYC), summing to 12 min.", "r²SCAN single point, 8 runs (spin-polarised): from 35 s (16 atoms, 990 k-points) to 4.2 min (64 atoms, 55 k-points, cell with vacuum) on 16 vCPUs (AMD EPYC), summing to 14 min.", "Together these used 11 vCPU-hours.", "These runs were for 4 cuts of its faces together."]}}